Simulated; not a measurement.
{"formula": "TlIn3Br4", "space_group": "Cmmm", "property": "refractive index and optical absorption", "method": {"name": "r²SCAN+rVV10 by independent particles, moved to HSE06's gap, without excitons, local fields, phonons or spin–orbit coupling", "program": "dft", "known_error": "In our tests on 54 crystals with direct gaps over 1.2 eV, it missed the refractive index measured below the gap by 3% on average, while Abbe numbers were about a quarter too high, and absorption near the edge was often only half the measured."}, "notes": ["The onsets share the error of HSE06's gap. In our tests on 31 oxides and halides of Zn, Cd, Ga, In, Ge, Sn or Sb, HSE06's gap was nearly always narrower than the measured one, by 0.55 eV on average.", "In our tests on five halides of Tl or Pb, HSE06's gap with the coupling was 0.4 to 1.0 eV narrower than the measured one.", "The remaining notes are on the crystal's structure and ground state.", "Without spin–orbit coupling, the gap in r²SCAN+rVV10 of a halide of Tl or Pb is typically about 10% too narrow.", "With spin–orbit coupling a gap in r²SCAN+rVV10 is usually too narrow, so it needn't be nearer the real one than the gap without."], "caution": "Some of these results are doubtful; see the notes after them.", "values": {"refractive_index_at_long_wavelengths": 2.41, "electronic_permittivity": 5.8, "refractive_index_at_589_nm": 2.71, "birefringence_at_long_wavelengths": 0.001, "birefringence_at_589_nm": 0.001, "abbe_number": null, "onset_of_direct_absorption_at_1_per_μm_eV": 1.69, "onset_above_band_gap_eV": 0.06, "onset_of_direct_absorption_at_10_per_μm_eV": 2.83, "direct_absorption_at_589_nm_per_μm": 3.6, "efficiency_of_an_ideal_solar_cell_0.5_μm_thick_by_direct_absorption_percent": 26.9}, "structure": {"cell": {"a": 9.277, "b": 13.128, "c": 4.645}, "sites": [["Tl", "2a", 0, 0, 0], ["In", "2b", 0.5, 0, 0], ["In", "4f", 0.25, 0.25, 0.5], ["Br", "4h", 0.2516, 0, 0.5], ["Br", "4i", 0, 0.2509, 0]], "relaxed_in": "r²SCAN+rVV10", "starting_structure": "a calculated one from the Alexandria database"}, "ground_state": {"method": "r²SCAN+rVV10", "program": "dft", "energy_above_hull_meV_per_atom": 66, "magnetic_order": "none"}, "notes_on_the_results": {"notes": ["Every transition is moved up by 0.40 eV, which makes the least direct gap 1.64 eV, as in HSE06. That is also its band gap, to within 0.02 eV.", "The transition across r²SCAN+rVV10's least direct gap, at Γ, is allowed: its Kane energy 2|p|²/m is 1.72 eV, as a mean over polarisations (3.4 along a, 1.8 along b and 0.00 along c). That is summed over the 2 transitions within about 0.03 eV of the lowest.", "The polarisations' onsets lie close together: their spread, from where one reaches 1 per μm to where all do, is 0.02 eV.", "Up to 9 eV, the mean ε₂, smoothed by 0.1 eV, has peaks of 10 at 5.2 eV, 4.6 at 6.9 eV and 3.9 at 8.2 eV.", "Light of 589 nm lies above the direct gap, so the index there is the real part of a complex one, which we haven't tested and which can change fast with the wavelength. The mean index rises by 0.1055 from 656 to 486 nm, for an Abbe number of 16.2, which doesn't count, since the crystal absorbs at or near those wavelengths.", "Sunlight (AM1.5G) offers 24.5 mA/cm² above the band gap of 1.63 eV, of which a film 500 nm thick on a mirror, with no reflection at its front, absorbs 21.9. With only the radiative loss of a perfect absorber with that gap, a film's efficiency would be 26.9%.", "Spin–orbit coupling, which is left out, narrows the least direct gap by 0.11 eV, and may move the onsets by as much."]}, "run_times": {"this_property": ["HSE06 single point (8 atoms, 54 k-points): 12 s on 16 vCPUs (Intel Xeon).", "r²SCAN+rVV10 single point with independent-particle optics (8 atoms, 54 k-points, 89 bands, k·p interpolation between the k-points): 25 s on 4 vCPUs (AMD EPYC).", "r²SCAN+rVV10 single point with independent-particle optics (8 atoms, 54 k-points, 1 k-point for the optics, 14 empty bands): 11 s on 4 vCPUs (AMD EPYC).", "Together these used 5.6 vCPU-minutes."]}}